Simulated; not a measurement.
{"formula": "Ag3SiF7", "space_group": "Cm", "property": "band gap", "method": {"name": "HSE06, without phonons or spin–orbit coupling, but for the values that name the coupling", "program": "dft", "known_error": "In our tests on 80 compounds of Cu or Ag, HSE06 missed the measured gap by 0.35 eV on average, and was usually too narrow."}, "notes": ["Coordinates of k are in the reciprocal axes of the conventional cell."], "caution": "The crystal's structure or ground state is in some doubt; see the notes after the results.", "structure": {"cell": {"a": 7.152, "b": 7.198, "c": 5.945, "beta": 111.52}, "sites": [["Ag", "2a", 0, 0, 0], ["Ag", "4b", 0.0599, 0.2254, 0.4437], ["Si", "2a", 0.5027, 0, 0.9668], ["F", "2a", -0.0767, 0, 0.5881], ["F", "2a", 0.3993, 0, 0.1877], ["F", "2a", 0.6093, 0, 0.7573], ["F", "4b", 0.168, 0.3337, 0.1284], ["F", "4b", 0.3427, 0.1677, 0.8193]], "relaxed_in": "r²SCAN", "starting_structure": "a calculated one from the Alexandria database"}, "values": {"band_gap_eV": 3.06, "gap_type": "indirect", "valence_top_at": "zone-boundary point k = (1, 0, −0.5)", "conduction_bottom_at": "Γ", "least_direct_gap_eV": 3.38, "least_direct_gap_at": "Γ", "band_gap_with_spin_orbit_eV": 2.98}, "ground_state": {"method": "r²SCAN", "program": "dft", "energy_above_hull_meV_per_atom": 26, "band_gap_eV": 1.68, "magnetic_order": "none"}, "notes_on_the_results": {"notes": ["The gap with spin–orbit coupling is HSE06's, less the 0.08 eV that the coupling takes from the gap in r²SCAN on this structure.", "The remaining notes are on the crystal's structure and ground state.", "The crystal's relaxation moved far from the starting structure."]}, "run_times": {"this_property": ["HSE06 single point with band energies (11 atoms, 75 k-points, bands at 5 k-points): 28 s on 16 vCPUs (AMD EPYC).", "r²SCAN+SOC single point with band energies (11 atoms, 75 k-points, with a search for the band edges over many further k-points): 14 s on 16 vCPUs (AMD EPYC).", "Together these used 11 vCPU-minutes.", "Of these, the runs added for a study of the band edges with spin–orbit coupling (methods run: r²SCAN+SOC) used 3.7 vCPU-minutes.", "A calculation may also rest on runs that weren't added for it."]}}